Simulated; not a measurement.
{"formula": "La4Cu2N", "space_group": "C2/m", "property": "plasma frequency and Fermi velocity", "method": {"name": "r²SCAN", "program": "The DFT code and BoltzTraP2 26.3.1", "known_error": "In our tests on 28 metals, its plasma frequencies missed the measured ones by 13% in the median and were mostly too high, most of all in the magnets Fe and FeSn, at 1.7 and 2.6 times the measured."}, "notes": ["BoltzTraP2 interpolated the bands from 861 irreducible k-points. The sums over the Fermi surface are at 300 K, without spin–orbit coupling. The plasma frequency is Drude's, unscreened. All electrons are taken to have one mean free path λ, which isn't calculated. Correlations that make electrons heavier are left out.", "These are the figures of the magnetic order that is given, and can change much with that order."], "caution": "The crystal's structure or ground state is in some doubt; see the notes after the results.", "structure": {"cell": {"a": 13.309, "b": 3.873, "c": 8.34, "beta": 125.59}, "sites": [["La", "4i", 0.0876, 0, 0.3676], ["La", "4i", 0.3512, 0, 0.939], ["Cu", "4i", 0.3869, 0, 0.3362], ["N", "2a", 0, 0, 0]], "relaxed_in": "r²SCAN", "starting_structure": "a calculated one from the Alexandria database"}, "values": {"plasma_frequency_eV": 2.61, "rms_fermi_velocity_1e5_m_per_s": 3.19, "resistivity_times_mean_free_path_1e-16_ohm_m2": 24.7, "lowest_plasma_frequency_eV": 2.46, "highest_plasma_frequency_eV": 2.85, "resistivity_times_mean_free_path_along_best_axis_1e-16_ohm_m2": 20.4, "resistivity_times_mean_free_path_along_worst_axis_1e-16_ohm_m2": 27.6, "spin_polarisation_of_current_percent": 14}, "ground_state": {"method": "r²SCAN", "program": "dft", "energy_above_hull_meV_per_atom": 34, "magnetic_order": "ferromagnetic", "kind_of_order_is_decided_in_this_method": false}, "notes_on_the_results": {"notes": ["The plasma frequency is 2.85 eV at 4° from [10−1], 2.50 at 24° from the normal to the ab plane and 2.46 along b, with a root mean square of 2.61.", "The resistivity times λ is 20.4 × 10⁻¹⁶ Ω m² at 15° from a, 27.4 at 15° from the normal to the ab plane and 27.6 along b, with a harmonic mean of 24.7.", "The mean plasma frequency is 1.97 eV for the majority spin and 1.71 eV for the minority spin, which add in squares. In these sums the two spins have 0.30 and 0.34 states per eV and atom, with root-mean-square velocities of 3.54 and 2.86 × 10⁵ m/s. With one relaxation time, the current's spin polarisation is 14%, in favour of the majority spin.", "The remaining notes are on the crystal's structure and ground state.", "The magnetic order is undecided, since a rougher run with opposed spins, which are slight within the atomic spheres, ended near or below parallel spins and wasn't followed up. DFT often gives a metal weak moments that the real one lacks, so this one's may not be real."]}, "run_times": {"this_property": ["r²SCAN single point with band energies, 5 runs (7 atoms, 540 k-points, spin-polarised): from 33 s (bands at 119 k-points) to 80 s (bands at 313 k-points) on 16 vCPUs (AMD EPYC), summing to 4.3 min.", "BoltzTraP2, band interpolation and Boltzmann transport, 3 runs (7 atoms, 11 bands): from 4 s (119 irreducible k-points) to 7 s (861 irreducible k-points) on 4 vCPUs (AMD EPYC), summing to 15 s.", "Together these used 70 vCPU-minutes."]}}